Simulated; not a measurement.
{"formula": "C10H15N5O4", "space_group": "P2_1", "property": "refractive index and optical absorption", "method": {"name": "r²SCAN+rVV10 by independent particles, moved to HSE06's gap, without excitons, local fields, phonons or spin–orbit coupling", "program": "dft", "known_error": "In our tests on three crystals of molecules or rare-gas atoms the refractive index was 6 to 9% too high, partly because their relaxed cells are denser than the measured ones."}, "notes": ["Local fields, which are strong in a molecule or a molecular ion, would lower the index most along its bonds, and can halve the birefringence, though they hardly changed a carbonate's.", "The onsets rest on HSE06's gap, which is too narrow in such crystals, and leave out excitons, which lower a real edge and so take back much of that error, or reverse it. In our two tests, that gap lay 0.3 and 0.4 eV above the measured edge of absorption.", "The remaining notes are on the crystal's structure and ground state.", "In a crystal of molecules, the gap in r²SCAN+rVV10 was typically 35 to 45% narrower than by G₀W₀ in our tests."], "structure": {"cell": {"a": 4.603, "b": 7.717, "c": 15.845, "beta": 97.08}, "sites": [["C", "2a", 0.0157, 0, 0.1476], ["C", "2a", 0.0587, 0.1616, 0.3548], ["C", "2a", 0.0557, 0.3887, 0.6695], ["C", "2a", 0.0773, 0.4063, 0.1556], ["C", "2a", 0.137, 0.1144, 0.0825], ["C", "2a", 0.1906, 0.4538, 0.6022], ["C", "2a", 0.2449, 0.0182, 0.2257], ["C", "2a", 0.2575, 0.1301, 0.6608], ["C", "2a", 0.2809, 0.2597, 0.1385], ["C", "2a", 0.374, 0.3383, 0.5641], ["H", "2a", 0.0183, 0.3665, 0.8737], ["H", "2a", 0.0282, 0.9568, 0.9054], ["H", "2a", 0.0336, 0.6635, 0.9661], ["H", "2a", 0.0947, 0.8586, 0.8081], ["H", "2a", 0.1635, 0.2848, 0.347], ["H", "2a", 0.1186, 0.6116, 0.2334], ["H", "2a", 0.1935, 0.5506, 0.8378], ["H", "2a", 0.2906, -0.0026, 0.6828], ["H", "2a", 0.3461, 0.7861, 0.5222], ["H", "2a", 0.4013, 0.9105, 0.2327], ["H", "2a", 0.4074, 0.084, -0.0049], ["H", "2a", 0.4327, 0.6442, 0.1317], ["H", "2a", 0.4686, 0.3136, 0.1112], ["H", "2a", 0.4582, 0.81, 0.0735], ["H", "2a", 0.5104, 0.4967, 0.4709], ["O", "2a", 0.2463, 0.5364, 0.2021], ["O", "2a", 0.349, 0.0179, 0.0445], ["O", "2a", 0.3978, 0.1743, 0.2169], ["O", "2a", 0.4641, 0.1934, 0.9137], ["N", "2a", 0.0807, 0.2276, 0.7017], ["N", "2a", 0.1036, 0.0233, 0.3038], ["N", "2a", 0.1154, 0.6249, 0.5877], ["N", "2a", 0.4021, 0.1761, 0.5969], ["N", "2a", 0.4799, 0.8771, 0.5003]], "relaxed_in": "r²SCAN+rVV10", "starting_structure": "a measured one from the Crystallography Open Database"}, "values": {"refractive_index_at_long_wavelengths": 1.72, "electronic_permittivity": 2.97, "refractive_index_at_589_nm": 1.76, "refractive_index_at_589_nm_by_polarisation": {"at 42° from a": 1.56, "along b": 1.8, "at 35° from c": 1.91}, "birefringence_at_long_wavelengths": 0.306, "birefringence_at_589_nm": 0.346, "abbe_number": 27, "onset_of_direct_absorption_at_1_per_μm_eV": 4.51, "onset_above_band_gap_eV": 0.24, "onset_of_direct_absorption_at_10_per_μm_eV": 4.59, "direct_absorption_at_589_nm_per_μm": 0, "efficiency_of_an_ideal_solar_cell_0.5_μm_thick_by_direct_absorption_percent": 0.0}, "ground_state": {"method": "r²SCAN+rVV10", "program": "dft", "energy_above_hull_meV_per_atom": 190, "magnetic_order": "none"}, "notes_on_the_results": {"notes": ["Every transition is moved up by 0.79 eV, which makes the least direct gap 4.50 eV, as in HSE06. The band gap in HSE06 is 4.27 eV, and without phonons nothing is absorbed between the two.", "The transition across r²SCAN+rVV10's least direct gap, at Γ, is weak: its Kane energy 2|p|²/m is 0.13 eV, as a mean over polarisations. The first transition at that point whose mean Kane energy is 1 eV or more lies 0.10 eV higher. But absorption is strong just above that gap, so the transition across the least direct gap doesn't describe the edge.", "Some polarisation reaches 1 per μm at 4.50 eV, and at 4.67 eV all of them do, a spread of 0.17 eV. The first polarisation lies along b and the last at 48° from c, 90° apart.", "Up to 12 eV, the mean ε₂, smoothed by 0.1 eV, has peaks of 4.3 at 4.8 eV, 1.8 at 5.4 eV, 2.4 at 6.2 eV and 1.3 at 8.0 eV."]}, "run_times": {"this_property": ["HSE06 single point with band energies (68 atoms, 18 k-points, bands at 6 k-points): 32 s on 16 vCPUs (AMD EPYC).", "r²SCAN+rVV10 single point with independent-particle optics (68 atoms, 36 k-points, 18-point k-mesh for the optics, 252 bands, k·p interpolation between the k-points): 57 s on 16 vCPUs (Intel Xeon).", "r²SCAN+rVV10 single point with independent-particle optics (68 atoms, 36 k-points, 1 k-point for the optics, 97 empty bands): 28 s on 16 vCPUs (AMD EPYC).", "Together these used 31 vCPU-minutes."]}}